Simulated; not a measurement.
{"formula": "LiNiO2", "space_group": "C2/m", "property": "Bader charges", "method": {"name": "r²SCAN+U (U = 2.4 eV on Ni), with Bader's analysis of the density", "program": "our DFT code", "known_error": "In our tests on over 100 crystals, our DFT code's and VASP's mean charges of an element differed by 0.01 e in the median, and by about 0.3 e at most, in perchlorates, where our DFT code's match a calculation with all the electrons."}, "notes": ["A Bader charge is not an oxidation state: in a salt it's usually smaller, and in an alloy it also counts how the atoms share the space.", "Our own script averages the atoms' charges, and gives any maximum of the density on a bond between two like atoms of a non-metal or metalloid to those atoms.", "The remaining notes are on the crystal's structure and ground state.", "In our tests on oxides, the gap in r²SCAN with a U missed measured ones by 0.5 eV on average, and was about as often too wide as too narrow.", "r²SCAN+U can choose the wrong magnetic order, or give one to a crystal that really has none.", "With a U, an order of the d orbitals can distort a crystal far more than it really does."], "values": {"mean_charges_e": {"Li": 0.9, "Ni": 1.43, "O": -1.17}, "mean_basin_volumes_Å3": {"Li": 2.9, "Ni": 7.4, "O": 11.6}}, "structure": {"cell": {"a": 5.126, "b": 2.774, "c": 5.091, "beta": 112.36}, "sites": [["Li", "2a", 0, 0, 0], ["Ni", "2d", 0, 0.5, 0.5], ["O", "4i", 0.2259, 0, 0.7264]], "relaxed_in": "r²SCAN+U (U = 2.4 eV on Ni)", "starting_structure": "a calculated one from the Materials Project"}, "ground_state": {"method": "r²SCAN+U", "program": "our DFT code", "energy_above_hull_meV_per_atom": 6, "magnetic_order": "antiferromagnetic"}, "notes_on_the_results": {"notes": ["The remaining notes are on the crystal's structure and ground state.", "The crystal's relaxation began in space group R-3m with 4 atoms in the primitive cell, and didn't keep that symmetry."]}, "run_times": {"this_property": ["Our DFT code, r²SCAN+U single point with Bader charges (8 atoms, 588 k-points, spin-polarised): 20 s on 16 vCPUs (AMD EPYC)."]}}